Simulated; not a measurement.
{"formula": "CsTiCl3", "space_group": "C2/m", "property": "magnetic ordering temperature, exchange couplings and magnons", "method": {"name": "r²SCAN+U+rVV10 (U = 1.4 eV on Ti) fit to collinear orders' energies, with a classical Monte Carlo", "program": "The DFT code and UppASD 6.0.2", "known_error": "On oxides and fluorides with a U it was mostly too low, and came within a quarter of the measured ordering temperature for 7 of 9 in our first test but only 1 of 11 in a second, where it gave 0.1 to 2 times the measured one, and it was far too high for a ferromagnetic iodide."}, "notes": ["The couplings are from the energies of collinear orders, with the relaxed crystal held. 20 runs were made, in cells of up to 80 atoms. The k-meshes have 8 points.", "The Curie–Weiss temperature is much rougher than an ordering temperature, and can have the wrong sign where couplings compete.", "With the same couplings, quantum spins S would have mean-field and Curie–Weiss temperatures (S + 1)/S times as large as these classical ones.", "With a U the couplings and magnons may still be too strong. Classical spins order too low, which can hide that in the temperature.", "An element's sites are numbered as they come in the structure.", "The remaining notes are on the crystal's structure and ground state.", "In our tests on five chlorides and bromides, the gap in r²SCAN with a U was up to 1.5 eV too narrow.", "r²SCAN+U+rVV10 can choose the wrong magnetic order, or give one to a crystal that really has none.", "With a U, an order of the d orbitals can distort a crystal far more than it really does."], "caution": "Some of these results are doubtful; see the notes after them.", "structure": {"cell": {"a": 12.568, "b": 7.193, "c": 12.31, "beta": 90.12}, "sites": [["Cs", "4i", 0.333, 0, 0.1226], ["Cs", "4i", 0.3334, 0, 0.6267], ["Ti", "2a", 0, 0, 0], ["Ti", "2c", 0, 0, 0.5], ["Ti", "4i", 0.0004, 0, 0.2523], ["Cl", "4i", 0.1614, 0, 0.8741], ["Cl", "4i", 0.1628, 0, 0.3766], ["Cl", "8j", 0.0802, 0.2442, 0.1276], ["Cl", "8j", 0.0802, 0.2445, 0.6245]], "relaxed_in": "r²SCAN+U+rVV10 (U = 1.4 eV on Ti)", "starting_structure": "a calculated one from the Materials Project"}, "values": {"neel_temperature_K": null}, "ground_state": {"method": "r²SCAN+U+rVV10", "program": "dft", "energy_above_hull_meV_per_atom": 0, "magnetic_order": "antiferromagnetic"}, "notes_on_the_results": {"notes": ["The fit is too poor for any of the figures below to be given as a value. Such a misfit comes from couplings of more than two spins, from orbitals that are filled differently in different orders, or from longer couplings than could be fitted.", "They are fitted to E = −Σ J e·e over pairs of unit vectors, so a positive J favours parallel spins. There are 8 couplings, out to 7.2 Å, which take in those of longer bonds. Of the couplings, 6 are too small to tell from none, and taken as none. The fit misses the energies by 13 meV per spin, where those energies span 83 meV per spin. The spins are Ti1 2.0, Ti2 2.0 and Ti3 2.0 μB, by the orders' net moments.", "The chief couplings in meV, each with the first atom's number of such neighbours and how their spins lie: Ti2–Ti3 −53.9 (2 at 3.05 Å, opposed); Ti3–Ti3 +45.2 (1 at 6.10 Å, parallel).", "All of one atom's couplings add up to: Ti1 0.00, Ti2 +108, Ti3 +99.2 meV. In such a sum each counts as positive where it favours this order. In the model, parallel spins lie 54 meV per spin above this order, with the structure held.", "In the model this order is stable against every small turn, so no spiral, canting or other order lies lower.", "In a classical Monte Carlo (UppASD) it is disordered even at a twenty-fifth of the 395 K of mean field, so no ordering temperature or magnons are given. Its couplings of over a twentieth of the strongest join the spins only into small groups. The Curie–Weiss temperature is −121 K.", "The remaining notes are on the crystal's structure and ground state.", "The crystal's relaxation began in space group P6_3/mmc with 10 atoms in the primitive cell, and didn't keep that symmetry."]}, "run_times": {"this_property": ["r²SCAN+U+rVV10 single point, 20 runs (8 k-points, spin-polarised): from 21 s (40 atoms) to 10 min (80 atoms) on 16 vCPUs, summing to 52 min.", "UppASD, classical Heisenberg Monte Carlo temperature scan with the model's ground state and spin waves (8 spins and 6 couplings per cell, supercells of some thousands of spins): 6 s on 16 vCPUs (AMD EPYC).", "Together these used 14 vCPU-hours."]}}